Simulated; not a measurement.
{"material": "amorphous SiO₂/largely crystalline HfO₂ with an oxide layer of 75% Ca and 25% Li", "family": "dipole layers between amorphous silica and largely crystalline hafnia", "design": {"dopant": "Ca", "codopant": "Li", "share": 25}, "added_cations_1e14_per_cm2": {"Ca": 5.44, "Li": 1.81}, "method": "Learned potentials made this structure. NEP89 quenched the two films, and PET-MAD relaxed them, and then, with every mass set to 25 u, melted the middle of the stack at 5000 K, held it at 3200 K for 4.5 ps, cooled it to 1400 K in 9 ps and then to 100 K, and relaxed it. r²SCAN at 500 eV (PAW, Γ point, dipole correction) then relaxed it for up to 12 steps, towards 0.12 eV/Å. Atoms tagged 0 stayed where the potentials put them, and those tagged 2 moved as one body. The undoped stacks' and crystalline oxides' values were calculated beforehand in the DFT code, with the same PAW files. A threshold shift is the vacuum step of a blank, which is the same stack with a layer of HfO₂, less this stack's.", "check_against_measurements": "This method missed its check: for six elements, differences between mean shifts were 0.32 V off, where 0.25 was allowed and predicting no change gives 0.44. That supports a large change's direction, and not its size. The other quantities are unchecked. No measured shift was compared for Ca. No measured shift was compared for Li.", "limits": "There is no silicon channel, gate metal or fixed charge, and the layer was put at the interface by hand. The potentials have no explicit long-range electrostatics. PET-MAD's energies favour large dipoles more than r²SCAN's do, so it probably exaggerates differences between layers. The slab's free faces can set its gap. The melt's height is fixed by an assumed volume for each oxide, which the added thickness mostly repeats.", "note": "This is one small glass. Its step scatters from glass to glass by 0.6 to 1.2 V, depending on the layer, so only the mean of many is a prediction. A state's shares are as the DFT code divides it among the atoms, and another division would give other shares.", "zero_of_the_shifts": "The blank only adds HfO₂ to HfO₂, which should shift nothing, yet its vacuum step lies 0.26 ± 0.05 V from that of the stack with no layer, for an unknown cause. So the zero of these shifts is unsure by about that much, and those from the blank were mostly more negative than the measured ones.", "threshold_shift_of_all_cells_V": {"mean": -0.834, "standard_error": 0.082, "cells": 124, "mean_from_the_stack_with_no_layer": -0.563}, "r2SCAN": {"vacuum_step_hafnia_less_silica_eV": -0.63, "slab_gap_eV": 4.431, "highest_filled_state_shares": {"Si": 0.0, "O": 0.93, "Hf": 0.04, "Ca": 0.03, "Li": 0.0}, "lowest_empty_state_shares": {"Si": 0.0, "O": 0.4, "Hf": 0.6, "Ca": 0.0, "Li": 0.0}, "threshold_shift_V": -0.85, "largest_force_left_eV_per_angstrom": 0.417, "dopants": {"Ca": {"effective_coordination_number": 4.71, "oxygen_bond_angstrom": 2.327, "share_of_its_oxygens_on_Si": 0.6, "share_of_its_oxygens_on_Hf": 0.55}, "Li": {"effective_coordination_number": 2.78, "oxygen_bond_angstrom": 1.94, "share_of_its_oxygens_on_Si": 0.67, "share_of_its_oxygens_on_Hf": 0.33}}, "Si_O_Si_bridges": 42, "oxygens_on_one_Si": 12, "O_O_bonds": 0}, "structure_from_the_learned_potentials": {"cell_angstrom": [10.5, 10.5, 28.0], "elements": "Si O Si O O O O O O Si O O Si O O O Si O O O Si O O O Si O O O O O Si O Si Si Si Si Si Si O O O O O Si Si O O O Si O O Si O Si Si O O Si O Si O O O O Si O O O O O Si O O Hf O O O O O O O O Hf Hf O Hf O O Hf O O O O O O O O O Hf Hf Hf Hf Hf Hf Hf O Hf O O O O O Hf Hf Hf Hf O O O Hf O O O Hf O O O Hf O O O O O Hf Hf O O O O Hf O Hf O O O O Ca Ca O Ca O Li O Ca Ca O Ca O Li", "tags": "001010011000010001111111000001010000111000110110110101100110010001101110211221221112112121212112221212111221111211212211222211222212122112121221111111111111111", "positions_angstrom": [[4.132, 8.754, 5.811], [2.688, 8.373, 5.109], [10.068, 1.774, 13.664], [7.721, 10.191, 6.172], [9.397, 8.787, 13.675], [3.812, 10.216, 6.419], [1.936, 1.716, 5.93], [4.138, 2.565, 10.138], [7.823, 7.573, 9.899], [5.612, 3.394, 6.523], [0.353, 2.418, 8.019], [10.269, 0.332, 6.526], [8.254, 7.881, 8.347], [9.535, 2.556, 10.201], [8.756, 3.938, 7.782], [3.432, 5.638, 8.229], [9.342, 2.672, 8.613], [1.673, 1.834, 10.325], [3.258, 8.676, 12.287], [8.3, 1.671, 16.02], [3.902, 8.917, 10.846], [6.674, 2.085, 10.39], [5.828, 3.299, 16.599], [1.555, 6.365, 10.0], [0.407, 1.832, 6.481], [3.043, 1.366, 8.199], [9.001, 9.326, 8.329], [4.945, 4.82, 6.1], [0.233, 7.231, 5.431], [5.228, 7.895, 14.425], [9.237, 6.753, 5.869], [3.426, 8.01, 9.594], [8.638, 3.799, 6.155], [2.546, 6.866, 8.854], [3.883, 5.871, 6.674], [1.753, 7.31, 5.957], [1.629, 5.566, 11.422], [4.651, 4.493, 12.064], [6.846, 5.788, 14.931], [9.83, 2.774, 5.654], [2.514, 5.866, 5.779], [5.71, 3.415, 8.127], [0.409, 2.263, 12.436], [0.516, 2.744, 10.942], [7.04, 8.724, 5.953], [8.699, 0.879, 13.201], [0.443, 0.805, 14.563], [8.46, 1.379, 8.135], [5.622, 3.132, 9.769], [9.555, 3.183, 14.382], [4.424, 7.41, 6.699], [9.095, 9.852, 12.481], [5.634, 8.903, 5.149], [6.113, 6.714, 13.801], [9.221, 2.981, 15.95], [9.16, 6.843, 7.492], [8.917, 5.226, 5.442], [3.12, 1.385, 9.794], [7.082, 7.19, 12.514], [3.354, 1.25, 6.631], [6.888, 8.104, 7.475], [10.342, 10.049, 11.553], [7.098, 3.296, 5.858], [4.581, 2.198, 6.119], [8.854, 0.055, 7.285], [3.658, 0.005, 10.448], [5.519, 8.645, 10.859], [1.863, 7.658, 7.576], [7.687, 9.625, 11.636], [0.668, 4.327, 11.008], [7.002, 8.16, 11.211], [8.114, 7.74, 5.206], [9.174, 1.5, 22.836], [6.405, 1.264, 16.741], [8.078, 4.946, 19.237], [6.365, 1.498, 22.887], [9.175, 5.003, 22.834], [8.053, 8.51, 19.304], [1.435, 3.249, 21.075], [3.93, 8.499, 22.837], [5.301, 8.476, 19.193], [0.119, 4.918, 18.708], [1.507, 8.474, 17.332], [10.469, 10.247, 22.463], [8.088, 1.583, 19.126], [4.177, 3.27, 18.707], [3.925, 1.505, 22.832], [5.476, 6.903, 17.143], [7.803, 1.5, 21.364], [5.228, 1.508, 18.479], [3.966, 6.748, 20.878], [0.24, 10.288, 17.2], [9.181, 8.501, 22.837], [4.923, 3.17, 12.94], [2.797, 6.745, 17.282], [3.922, 5.003, 22.838], [6.364, 4.998, 22.888], [3.96, 3.256, 20.878], [6.672, 5.209, 16.937], [5.219, 6.749, 22.463], [6.716, 8.422, 17.771], [2.554, 5.001, 21.362], [9.305, 3.304, 18.82], [9.462, 6.701, 18.699], [4.172, 6.695, 18.762], [6.685, 3.25, 21.074], [10.472, 6.75, 22.459], [0.06, 2.854, 16.887], [5.398, 9.89, 17.071], [0.219, 6.82, 16.976], [0.113, 1.536, 19.078], [9.211, 3.248, 20.88], [1.612, 5.086, 17.25], [1.493, 1.443, 17.646], [7.802, 5.0, 21.363], [4.133, 10.203, 18.748], [9.214, 10.248, 20.879], [1.116, 5.0, 22.885], [8.013, 6.854, 17.296], [9.354, 10.286, 18.786], [1.115, 1.498, 22.891], [6.372, 8.501, 22.889], [6.689, 10.249, 21.071], [5.215, 3.25, 22.461], [5.342, 4.921, 18.61], [8.5, 4.138, 16.81], [6.69, 6.751, 21.077], [5.222, 10.248, 22.462], [1.438, 10.25, 21.075], [3.965, 10.246, 20.88], [0.019, 8.474, 18.869], [9.215, 6.751, 20.877], [2.695, 3.194, 17.299], [2.558, 8.501, 21.363], [2.551, 1.5, 21.364], [2.805, 1.442, 19.246], [2.866, 4.999, 19.206], [1.441, 6.751, 21.069], [1.872, 8.44, 15.246], [10.465, 3.248, 22.463], [7.923, 10.027, 17.256], [7.807, 8.5, 21.364], [1.122, 8.498, 22.886], [2.767, 8.542, 19.112], [4.991, 5.759, 13.056], [5.565, 4.512, 10.688], [3.044, 6.644, 14.164], [4.142, 9.656, 15.208], [5.585, 1.031, 14.938], [6.248, 1.42, 12.61], [1.583, 5.189, 15.31], [4.995, 2.945, 14.835], [3.089, 4.895, 11.741], [10.384, 6.443, 14.628], [9.306, 10.101, 15.491], [1.168, 6.471, 12.676], [1.266, 9.232, 13.076], [2.791, 10.34, 17.172], [8.037, 0.862, 10.123]]}, "structure_after_r2SCAN": {"cell_angstrom": [10.5, 10.5, 28.0], "elements": "Si O Si O O O O O O Si O O Si O O O Si O O O Si O O O Si O O O O O Si O Si Si Si Si Si Si O O O O O Si Si O O O Si O O Si O Si Si O O Si O Si O O O O Si O O O O O Si O O Hf O O O O O O O O Hf Hf O Hf O O Hf O O O O O O O O O Hf Hf Hf Hf Hf Hf Hf O Hf O O O O O Hf Hf Hf Hf O O O Hf O O O Hf O O O Hf O O O O O Hf Hf O O O O Hf O Hf O O O O Ca Ca O Ca O Li O Ca Ca O Ca O Li", "tags": "001010011000010001111111000001010000111000110110110101100110010001101110211221221112112121212112221212111221111211212211222211222212122112121221111111111111111", "positions_angstrom": [[4.132, 8.754, 5.811], [2.688, 8.373, 5.109], [10.014, 1.811, 13.457], [7.721, 10.191, 6.172], [9.384, 8.747, 13.149], [3.812, 10.216, 6.419], [1.936, 1.716, 5.93], [4.243, 2.55, 10.161], [7.838, 7.444, 9.843], [5.612, 3.394, 6.523], [0.353, 2.418, 8.019], [10.269, 0.332, 6.526], [8.254, 7.881, 8.347], [9.581, 2.532, 10.195], [8.756, 3.938, 7.782], [3.432, 5.638, 8.229], [9.342, 2.672, 8.613], [1.756, 2.009, 10.255], [3.451, 8.9, 12.307], [7.779, 1.651, 15.35], [3.969, 9.002, 10.8], [6.792, 2.422, 10.475], [5.13, 3.167, 16.36], [1.421, 6.25, 9.796], [0.407, 1.832, 6.481], [3.043, 1.366, 8.199], [9.001, 9.326, 8.329], [4.945, 4.82, 6.1], [0.233, 7.231, 5.431], [5.74, 8.157, 14.539], [9.237, 6.753, 5.869], [3.298, 7.961, 9.754], [8.638, 3.799, 6.155], [2.546, 6.866, 8.854], [3.883, 5.871, 6.674], [1.753, 7.31, 5.957], [1.514, 5.574, 11.268], [4.531, 4.819, 11.98], [6.578, 5.561, 14.515], [9.83, 2.774, 5.654], [2.514, 5.866, 5.779], [5.71, 3.415, 8.127], [0.61, 2.126, 12.393], [0.545, 2.759, 10.928], [7.04, 8.724, 5.953], [8.831, 0.819, 12.802], [0.146, 1.068, 14.691], [8.46, 1.379, 8.135], [5.632, 3.292, 9.789], [9.125, 3.176, 13.82], [4.424, 7.41, 6.699], [9.194, 9.855, 11.987], [5.634, 8.903, 5.149], [6.052, 6.804, 13.664], [8.682, 2.977, 15.382], [9.16, 6.843, 7.492], [8.917, 5.226, 5.442], [3.167, 1.454, 9.775], [7.043, 7.255, 12.379], [3.354, 1.25, 6.631], [6.888, 8.104, 7.475], [10.473, 10.02, 11.109], [7.098, 3.296, 5.858], [4.581, 2.198, 6.119], [8.854, 0.055, 7.285], [3.629, 0.019, 10.332], [5.546, 8.667, 10.633], [1.863, 7.658, 7.576], [7.753, 9.658, 11.216], [0.503, 4.338, 11.135], [7.011, 8.182, 11.056], [8.114, 7.74, 5.206], [8.391, 1.341, 22.155], [5.941, 1.175, 16.48], [7.265, 4.79, 18.536], [5.582, 1.338, 22.205], [8.392, 4.843, 22.152], [7.276, 8.398, 18.588], [0.652, 3.09, 20.393], [3.147, 8.339, 22.156], [4.583, 8.291, 18.358], [-0.636, 4.804, 18.233], [0.864, 8.297, 16.747], [9.686, 10.088, 21.781], [7.288, 1.473, 18.299], [3.527, 3.106, 18.052], [3.142, 1.346, 22.151], [4.75, 6.588, 16.439], [7.019, 1.34, 20.682], [4.565, 1.328, 18.089], [3.183, 6.589, 20.196], [-0.416, 9.99, 16.588], [8.398, 8.341, 22.155], [4.814, 3.588, 12.954], [2.14, 6.512, 16.632], [3.139, 4.843, 22.156], [5.581, 4.839, 22.206], [3.177, 3.096, 20.196], [6.081, 5.021, 16.674], [4.436, 6.59, 21.782], [5.997, 8.258, 16.884], [1.771, 4.841, 20.68], [8.664, 3.141, 18.177], [8.758, 6.593, 18.093], [3.473, 6.536, 18.121], [5.902, 3.09, 20.392], [9.689, 6.59, 21.777], [-0.497, 2.981, 16.361], [4.796, 9.934, 16.492], [-0.43, 6.636, 16.424], [-0.652, 1.362, 18.274], [8.428, 3.089, 20.198], [0.868, 4.834, 16.743], [0.818, 1.258, 16.827], [7.019, 4.84, 20.681], [3.425, 10.07, 18.087], [8.431, 10.088, 20.198], [0.332, 4.84, 22.203], [7.345, 6.722, 16.707], [8.679, 10.044, 18.123], [0.332, 1.339, 22.209], [5.588, 8.341, 22.207], [5.905, 10.089, 20.39], [4.431, 3.09, 21.779], [4.629, 4.828, 18.235], [7.855, 4.003, 16.266], [5.907, 6.591, 20.395], [4.439, 10.088, 21.78], [0.655, 10.09, 20.393], [3.182, 10.087, 20.199], [-0.677, 8.308, 18.331], [8.432, 6.591, 20.195], [2.103, 2.999, 16.593], [1.774, 8.341, 20.682], [1.768, 1.34, 20.682], [2.044, 1.274, 18.539], [2.1, 4.799, 18.526], [0.658, 6.592, 20.388], [1.286, 8.164, 14.732], [9.682, 3.089, 21.782], [7.322, 9.891, 16.551], [7.024, 8.34, 20.683], [0.339, 8.338, 22.205], [2.05, 8.373, 18.475], [4.708, 6.233, 12.847], [5.451, 4.729, 10.608], [2.654, 6.355, 14.39], [4.034, 9.794, 14.4], [5.277, 1.139, 14.514], [6.599, 2.241, 12.907], [0.963, 4.974, 14.793], [4.321, 2.822, 14.614], [2.978, 4.951, 11.543], [9.973, 6.501, 14.096], [8.722, 10.057, 14.861], [1.124, 6.599, 12.427], [1.224, 8.797, 12.519], [2.155, 10.166, 16.482], [7.668, 0.89, 10.022]]}, "run_times": ["melt and quench of 2 cells with the learned potential PET-MAD, 64 runs (159 atoms): 1,928 to 5,851 s each on 4 vCPUs (AMD EPYC, Intel Xeon).", "r²SCAN relaxation, 124 runs (159 atoms): 124 to 1,254 s each on 16 vCPUs (AMD EPYC, Intel Xeon).", "HSE06 single point, 4 runs (159 atoms): 362 to 1,818 s each on 16 vCPUs (AMD EPYC, Intel Xeon)."]}